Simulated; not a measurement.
{"formula": "SrMgPt", "space_group": "Pnma", "property": "Bader charges", "method": {"name": "r²SCAN, with Bader's analysis of the density", "program": "our DFT code", "known_error": "In our tests on over 100 crystals, our DFT code's and VASP's mean charges of an element differed by 0.01 e in the median, and by about 0.3 e at most, in perchlorates, where our DFT code's match a calculation with all the electrons."}, "notes": ["A Bader charge is not an oxidation state: in a salt it's usually smaller, and in an alloy it also counts how the atoms share the space.", "Our own script averages the atoms' charges, and gives any maximum of the density on a bond between two like atoms of a non-metal or metalloid to those atoms.", "Electrons between the atoms, as in an electride, count as an atom's unless the density has a maximum there.", "The values leave out spin–orbit coupling."], "values": {"mean_charges_e": {"Sr": 1.3, "Mg": 1.39, "Pt": -2.69}, "mean_basin_volumes_Å3": {"Sr": 19.6, "Mg": 8.5, "Pt": 43.9}}, "structure": {"cell": {"a": 7.572, "b": 4.431, "c": 8.594}, "sites": [["Sr", "4c", 0.0278, 0.25, 0.1778], ["Mg", "4c", 0.1364, 0.25, 0.5617], ["Pt", "4c", 0.2806, 0.25, 0.8829]], "relaxed_in": "r²SCAN", "starting_structure": "a calculated one from the Materials Project"}, "ground_state": {"method": "r²SCAN", "program": "our DFT code", "energy_above_hull_meV_per_atom": 0, "magnetic_order": "none"}, "run_times": {"this_property": ["Our DFT code, r²SCAN single point with Bader charges (12 atoms, 320 k-points): 11 s on 16 vCPUs (AMD EPYC)."]}}